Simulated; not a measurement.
{"formula": "Ag3PbBr2F6", "space_group": "C2/m", "property": "relaxed structure and formation energy", "method": {"name": "r²SCAN", "program": "dft", "known_error": "On oxides and halides in our tests, it missed measured formation enthalpies by 0.07 eV per atom and volumes by 1% on average. Its competing phases and elements may have used any of our builds. Put on one zero, their energies agreed within 0.13 meV per atom in nine of ten, but about one magnetic run in fifty ended in another state."}, "notes": ["A learned potential took the relaxation's first steps, and DFT finished it. No distortion of lower symmetry was looked for, except any that an order of spins or orbitals brings, so the crystal may be unstable against one.", "The values with spin–orbit coupling rest on a further run, with no atom moved and the spins started along c. All the others leave it out. In our tests on four compounds of Pb, formation energies lay 0.12 eV per atom below measured enthalpies on average without the coupling, and 0.03 below with it.", "The hull is built from a list of measured and predicted phases of these elements, in the same method. Most of those were relaxed by a learned potential and then loosely by DFT, which in a few left the potential's cell as it was.", "In our tests the cohesive energies of 22 transition metals missed by 0.4 eV per atom on average, and a compound carries its elements' errors in proportion.", "Without spin–orbit coupling, which lowers free atoms of Tl, Pb, Bi and Po, the cohesive energy is too high.", "The states at the Fermi level are averaged over about 0.1 eV.", "A label such as Ag1 counts that element's sites, in the structure's order.", "The formation energy is relative to fcc Ag, fcc Pb, solid Br₂ and F₂ molecules.", "Our list of phases has no other structure of this formula, so none was compared.", "Without a U, r²SCAN can turn an insulating oxide or halide with moments into a metal.", "r²SCAN can give a metal moments that are too large, or that the real one lacks, and can choose the wrong order."], "values": {"formation_energy_eV_per_atom": -1.37, "energy_above_hull_meV_per_atom": 24, "cohesive_energy_eV_per_atom": 2.98, "band_gap_eV": 0.0, "states_at_fermi_level_per_eV_per_atom": 0.38, "unenhanced_sommerfeld_coefficient_mJ_per_K2_per_mol_of_atoms": 0.89, "density_g_per_cm3": 6.02, "volume_Å3_per_atom": 18.5, "magnetic_order": "ferromagnetic", "kind_of_order_is_decided_in_this_method": true, "net_moment_μB_per_formula_unit": 0.83, "formation_energy_with_spin_orbit_eV_per_atom": -1.344, "band_gap_with_spin_orbit_eV": 0.0, "states_at_fermi_level_with_spin_orbit_per_eV_per_atom": 0.39, "dimensions_of_bonding": 3, "is_polar": false, "nearest_neighbours_Å": {"Pb–F": 2.08, "Ag–F": 2.41, "Ag–Br": 2.58}, "neighbours": {"Ag1": "4 F at 2.41 Å and 2 Br at 2.60 Å [AgF₄Br₂ octahedron, uneven bonds, angles 80 to 100°]", "Ag2": "4 F (2 at 2.50 and 2 at 2.70 Å) and 2 Br at 2.58 Å", "Pb": "6 F (2 at 2.08 and 4 at 2.10 Å) [PbF₆ octahedron, angles 85 to 95°]", "Br": "3 Ag (2 at 2.58 and 1 at 2.60 Å)", "F1": "1 Pb at 2.08 Å and 2 Ag at 2.50 Å", "F2": "1 Pb at 2.10 Å and 2 Ag at 2.41 and 2.70 Å"}, "shortest_distances_of_other_pairs_Å": {"Ag–Ag": 3.38, "Ag–Pb": 3.72}, "lowest_mixture_of_other_formulas": [{"formula": "AgPbF4", "space_group": "I4/mcm", "share_of_atoms": 0.5, "formation_energy_eV_per_atom": -1.962, "structure_is_from": "Alexandria"}, {"formula": "AgF2", "space_group": "Pbca", "share_of_atoms": 0.25, "formation_energy_eV_per_atom": -1.328, "structure_is_from": "the Materials Project"}, {"formula": "Ag3Br4", "space_group": "C2/m", "share_of_atoms": 0.194, "formation_energy_eV_per_atom": -0.418, "structure_is_by_analogy": true}, {"formula": "Br2", "share_of_atoms": 0.056}], "energy_above_that_mixture_meV_per_atom": 24}, "structure": {"cell": {"a": 13.27, "b": 6.758, "c": 4.954, "beta": 92.18}, "sites": [["Ag", "2a", 0, 0, 0], ["Ag", "4f", 0.25, 0.25, 0.5], ["Pb", "2d", 0, 0.5, 0.5], ["Br", "4i", 0.1856, 0, 0.8487], ["F", "4i", 0.3612, 0, 0.2893], ["F", "8j", 0.063, 0.2745, 0.2691]], "relaxed_in": "r²SCAN", "before_relaxation": {"source": "a calculated one from the Alexandria database", "space_group": "C2/m", "cell": {"a": 13.42, "b": 6.888, "c": 5.141, "beta": 90.37}, "sites": [["Ag", "2a", 0, 0, 0], ["Ag", "4f", 0.25, 0.25, 0.5], ["Pb", "2d", 0, 0.5, 0.5], ["Br", "4i", 0.1868, 0, 0.8389], ["F", "4i", 0.3601, 0, 0.3001], ["F", "8j", 0.0631, 0.2744, 0.2698]]}}, "notes_on_the_results": {"notes": ["Through its 2 Br and 4 F, Ag1 shares corners with 8 Ag (Ag–F/Br–Ag 119 to 122°) and 4 Pb. Through its 2 Br and 4 F, Ag2 shares edges with 2 Ag and 2 Pb, and corners with 4 Ag (Ag–F/Br–Ag 119 to 122°). Through its 6 F, Pb shares edges with 4 Ag, and corners with 4 Ag.", "Its Fermi level lies about 0.5 eV below a gap of about 0.7 eV, with 1 hole between them for every 12 atoms."]}, "run_times": {"relaxation_and_ground_state": ["The learned potential PET-MAD, first guess at the structure, which DFT may not use (12 atoms): 15 s on 4 vCPUs (Intel Xeon).", "r²SCAN single point, 2 runs (12 atoms): 14 s (120 k-points, light settings) and 20 s (48 k-points, spin-polarised) on 4 vCPUs (Intel Xeon).", "r²SCAN single point, 18 runs (spin-polarised): from 4 s (12 atoms, 128 k-points, light settings) to 2.4 min (48 atoms, 120 k-points) on 16 vCPUs, summing to 7.5 min.", "r²SCAN relaxation (12 atoms, 160 k-points, spin-polarised, 7 steps): 14 s on 16 vCPUs (AMD EPYC).", "r²SCAN single point with band energies, 2 runs (12 atoms, 480 k-points, spin-polarised): 18 s (bands at 5 k-points) and 64 s (bands at 268 k-points) on 16 vCPUs (Intel Xeon).", "r²SCAN single point with density of states (12 atoms, 90 k-points, 720-point k-mesh for the density of states, spin-polarised): 32 s on 16 vCPUs (Intel Xeon).", "r²SCAN+SOC single point with density of states (12 atoms, 90 k-points, 720-point k-mesh for the density of states): 41 s on 16 vCPUs (AMD EPYC).", "Together these used 2.8 vCPU-hours."]}}